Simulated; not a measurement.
{"formula": "SrCuSi4O10", "space_group": "P4/ncc", "property": "electronic permittivity and Born charges", "method": {"name": "HSE06 perturbation theory, with the ions held, on the structure from r²SCAN, in its magnetic order", "program": "dft", "known_error": "In our tests of HSE06 on 15 magnetic insulators, beside four in which it gave no value or didn't finish, the electronic permittivity was typically 6% from the measured one, and no crystal's mean error was much over 10%, except in two compounds of Eu, whose values were 20 and 51% too high."}, "notes": ["The indices and the reflectance, at normal incidence, hold well below the gap and above the vibrations, and the polarisability is by Clausius and Mossotti's relation. A single permittivity is a mean over directions, and the single index and the reflectance follow from the mean electronic permittivity. The principal indices are listed lowest first, and the birefringence is their spread.", "Tensors have x along a and y in the plane of a and b, and a Born tensor is that of the atom at its site's listed position, with a row for each direction of the field. An element's sites are numbered in the structure's order.", "The structure's stability wasn't tested in HSE06.", "The remaining notes are on the crystal's structure and ground state.", "r²SCAN can choose the wrong magnetic order, or give one to a crystal that really has none."], "caution": "The crystal's structure or ground state is in some doubt; see the notes after the results.", "values": {"electronic_permittivity": 2.57, "refractive_index": 1.6, "principal_refractive_indices": [1.569, 1.618, 1.618], "birefringence": 0.049, "reflectance_below_the_gap": 0.053, "electronic_polarisability_Å3_per_formula_unit": 17.5, "electronic_permittivity_tensor": [[2.62, 0, 0], [0, 2.62, 0], [0, 0, 2.46]], "born_charges_e": [{"site": "Sr", "mean": 2.51, "tensor": [[2.43, -0.02, 0], [0.02, 2.43, 0], [0, 0, 2.69]]}, {"site": "Cu", "mean": 1.85, "tensor": [[2.4, -0.02, 0], [0.02, 2.4, 0], [0, 0, 0.76]]}, {"site": "Si", "mean": 3.35, "tensor": [[3.42, -0.04, -0.05], [0.12, 3.3, -0.01], [0.01, 0.06, 3.33]]}, {"site": "O1", "mean": -1.79, "tensor": [[-1.16, -0.1, 0.38], [-0.1, -1.16, 0.38], [0.31, 0.31, -3.04]]}, {"site": "O2", "mean": -1.85, "tensor": [[-1.31, 0.24, 0.2], [0.3, -3.01, -0.01], [0.16, -0.03, -1.24]]}, {"site": "O3", "mean": -1.69, "tensor": [[-1.95, -0.42, 0.1], [-0.34, -1.7, 0.39], [-0.01, 0.33, -1.43]]}]}, "measured": ["Measured: refractive index 1.59 (wesselsite, at 589 nm, along c).", "Measured: refractive index 1.63 (wesselsite, at 589 nm, in the basal plane)."], "structure": {"origin_choice": 2, "cell": {"a": 7.378, "c": 15.669}, "sites": [["Sr", "4b", 0.75, 0.25, 0], ["Cu", "4c", 0.25, 0.25, 0.0887], ["Si", "16g", 0.008, 0.069, 0.3495], ["O", "8f", 0.5341, 0.4659, 0.25], ["O", "16g", -0.0013, 0.2132, 0.8695], ["O", "16g", 0.0158, 0.1356, 0.0863]], "relaxed_in": "r²SCAN", "starting_structure": "a measured one from the Crystallography Open Database"}, "ground_state": {"method": "r²SCAN", "program": "dft", "energy_above_hull_meV_per_atom": 5, "magnetic_order": "ferromagnetic", "kind_of_order_is_decided_in_this_method": false}, "notes_on_the_results": {"notes": ["The remaining notes are on the crystal's structure and ground state.", "The magnetic order is undecided, since the lowest states are too close to rank with confidence.", "Without a U, the gap in r²SCAN of a compound with moments on an open d shell can be several times too narrow."]}, "run_times": {"this_property": ["HSE06 single point (64 atoms, 8 k-points, spin-polarised): 2.3 min on 16 vCPUs (AMD EPYC).", "HSE06 DFPT permittivity and Born charges with their ground state (64 atoms, 8 k-points, spin-polarised): 36 min on 32 vCPUs (AMD EPYC).", "Together these used 20 vCPU-hours."]}}